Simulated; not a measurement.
{"formula": "Li4CuAt5", "space_group": "R3m", "property": "effective masses", "method": {"name": "r²SCAN+rVV10 without spin–orbit coupling or phonons, as the bare bands' conductivity masses, averaged over each edge's carriers at 300 K", "program": "The DFT code and BoltzTraP2 26.3.1", "known_error": "Without spin–orbit coupling, masses in compounds of Tl, Pb, Bi, Po or At can be far off, and in our tests on two lead chalcogenides were about four times the measured ones or more."}, "notes": ["A carrier's mass is the harmonic mean over directions.", "The distance to the next band is the least at one k-point, among the states within 0.1 eV of the edge.", "Spin–orbit coupling on its heavy atoms can change the masses markedly.", "Spin–orbit coupling splits a degenerate valence top, and can make the holes' density-of-states mass lighter.", "Values are capped at 50 mₑ. A heavier mass is only rough, and the interpolation's noise can make it far too light.", "The remaining notes are on the crystal's structure and ground state.", "Nearly all the compounds of At from which the hull is built are copies of like elements' compounds, so a missing competing phase is likelier than usual.", "Spin–orbit coupling, left out unless a result names it, is strong in At. In our r²SCAN tests it raised four astatides' formation energies by 0.2 eV per At atom, lowered KAtF₄'s by as much, and narrowed the astatides' gaps by up to 0.9 eV.", "The gap in r²SCAN+rVV10 is typically 20 to 30% too narrow, by our tests.", "With spin–orbit coupling a gap in r²SCAN+rVV10 is usually too narrow, so it needn't be nearer the real one than the gap without."], "values": {"electron_mass_mₑ": 0.22, "electron_masses_by_direction_mₑ": {"in the ab plane": 0.17, "along c": 0.74}, "electron_density_of_states_mass_mₑ": 0.25, "effective_density_of_conduction_states_at_300_K_per_cm3": 3.1e+18, "conduction_bottom_at": "Γ", "distance_to_the_next_conduction_band_eV": 1.1, "hole_mass_mₑ": 1.1, "hole_masses_by_direction_mₑ": {"in the ab plane": 0.72, "along c": "over 50"}, "hole_density_of_states_mass_mₑ": 2.1, "effective_density_of_valence_states_at_300_K_per_cm3": 7.9e+19, "valence_top_at": "Γ", "distance_to_the_next_valence_band_eV": 0.0}, "structure": {"cell": {"a": 4.553, "c": 56.582}, "sites": [["Li", "3a", 0, 0, 0], ["Li", "3a", 0, 0, 0.1974], ["Li", "3a", 0, 0, 0.4015], ["Li", "3a", 0, 0, 0.5985], ["Cu", "3a", 0, 0, 0.8003], ["At", "3a", 0, 0, 0.1472], ["At", "3a", 0, 0, 0.3514], ["At", "3a", 0, 0, 0.5484], ["At", "3a", 0, 0, 0.7523], ["At", "3a", 0, 0, 0.9499]], "relaxed_in": "r²SCAN+rVV10", "starting_structure": "a guess, made by putting other elements into another crystal's structure, with its cell estimated from like compounds, by learned potentials and a fit to DFT's volumes"}, "ground_state": {"method": "r²SCAN+rVV10", "program": "dft", "energy_above_hull_meV_per_atom": 31, "magnetic_order": "none"}, "notes_on_the_results": {"notes": ["Holes, whose edge lies at Γ: 0.72 mₑ in the ab plane and 8500 along c, with a harmonic mean of 1.08. Their density-of-states mass, with all bands and valleys, is 2.14 mₑ. Two bands meet at the edge, to within 5 meV."]}, "run_times": {"this_property": ["r²SCAN+rVV10 single point with band energies, 2 runs (10 atoms, 25 k-points): 36 s (bands at 1 k-point) and 75 s (bands at 24 k-points) on 4 vCPUs (Intel Xeon).", "r²SCAN+rVV10 single point with band energies, 5 runs (10 atoms, 25 k-points): from 12 s (bands at 43 k-points) to 99 s (bands at 320 k-points) on 16 vCPUs, summing to 3.9 min.", "BoltzTraP2, band interpolation and Boltzmann transport (10 atoms, 4 bands, 184 irreducible k-points): 7 s on 4 vCPUs (AMD EPYC).", "Together these used 71 vCPU-minutes."]}}